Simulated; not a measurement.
{"formula": "La2Hf2O7", "space_group": "Fd-3m", "property": "the optical frequencies, with the atoms that move in each", "method": {"name": "lattice dynamics at Γ, starting from the crystal as relaxed in B3LYP", "program": "our DFT code", "run_in": "B3LYP", "as_run": ["Our DFT code calculated the vibrations at Γ by perturbation theory in B3LYP, for the relaxed crystal. The force constants come from a coarser k-mesh than usual, and are corrected by the change that r²SCAN shows between the two."], "in_general": "The harmonic frequencies at the zone centre of the primitive cell are calculated in the ground state's own method and magnetic order, for a metal or an insulator. They leave out the longitudinal shift, anharmonicity and the rest of the zone, so they can't show that a crystal is stable. Against 15 or more crystals' measurements, r²SCAN's and HSE06's highest frequency was typically 2 or 3% off, more if soft. Our DFT code gives the force constants, or VASP the forces on displaced atoms, from which our own scripts take them. The scripts impose the crystal's symmetry and the acoustic sum rule, and find the modes."}, "notes": ["Our DFT code calculated the vibrations at Γ by perturbation theory in B3LYP, for the relaxed crystal. The force constants come from a coarser k-mesh than usual, and are corrected by the change that r²SCAN shows between the two."], "structure": {"origin_choice": 2, "cell": {"a": 10.861}, "sites": [["La", "16c", 0, 0, 0], ["Hf", "16d", 0.5, 0.5, 0.5], ["O", "8a", 0.125, 0.125, 0.125], ["O", "48f", 0.4205, 0.125, 0.125]], "relaxed_in": "B3LYP", "starting_structure": "a calculated one from the Materials Project"}, "values": {"lowest_optical_vibration_at_Γ_in_cm⁻¹": 41, "highest_vibration_at_Γ_without_the_longitudinal_shift_in_cm⁻¹": 746}, "notes_on_the_results": {"notes": ["Optical vibrations at Γ in cm⁻¹, each with the element that has the largest share of its kinetic energy: 41 (×3, 98% La), 83 (×3, 50% La), 86 (×2, 77% La), 104 (×3, 96% Hf), 128 (×2, 50% O), 132 (×3, 83% La), 165 (×3, 65% Hf), 201 (89% Hf), 239 (×3, 98% O), 241 (×3, 100% O), 261 (85% La), 274 (×3, 97% O), 282 (×3, 55% O), 293 (×3, 100% O), 307 (×2, 100% O), 315 (×2, 50% O), 351 (×3, 93% O), 367 (87% O), 388 (×3, 100% O), 487 (×3, 95% O), 489 (100% O), 513 (×3, 100% O), 551 (×3, 99% O), 561 (×3, 100% O), 746 (×3, 100% O). In a polar crystal these are the transverse frequencies.", "Each element's frequency in cm⁻¹, if one of its atoms moved in every primitive cell, all in step, with the other atoms held, as a root mean square over sites and directions: La 141, Hf 172 and O 421. The root mean square of all the frequencies at Γ, with the three acoustic ones as zero, is 349 cm⁻¹."]}, "run_times": {"this_calculation": ["Our DFT code, B3LYP DFPT Γ-point phonons with their ground state (22 atoms, 16 k-points): 13 min on 16 vCPUs (AMD EPYC).", "Our DFT code, r²SCAN DFPT Γ-point phonons with their ground state, 2 runs (22 atoms): 21 s (16 k-points) and 36 s (3×3×3 k-mesh) on 16 vCPUs (AMD EPYC).", "Together these used 3.7 vCPU-hours."]}}